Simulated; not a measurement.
{"formula": "ZrTiGa", "space_group": "P4/nmm", "property": "Bader charges", "method": {"name": "r²SCAN, with Bader's analysis of the density", "program": "our DFT code", "known_error": "In our tests on over 100 crystals, our DFT code's and VASP's mean charges of an element differed by 0.01 e in the median, and by about 0.3 e at most, in perchlorates, where our DFT code's match a calculation with all the electrons."}, "notes": ["A Bader charge is not an oxidation state: in a salt it's usually smaller, and in an alloy it also counts how the atoms share the space.", "Our own script averages the atoms' charges, and gives any maximum of the density on a bond between two like atoms of a non-metal or metalloid to those atoms.", "Electrons between the atoms, as in an electride, count as an atom's unless the density has a maximum there.", "The remaining notes are on the crystal's structure and ground state.", "r²SCAN can give a metal moments that are too large, or that the real one lacks, and can choose the wrong order."], "caution": "The crystal's structure or ground state is in some doubt; see the notes after the results.", "values": {"mean_charges_e": {"Zr": 1.3, "Ti": 0.64, "Ga": -1.94}, "mean_basin_volumes_Å3": {"Zr": 16.9, "Ti": 14.2, "Ga": 25.0}}, "structure": {"origin_choice": 2, "cell": {"a": 3.877, "c": 7.467}, "sites": [["Zr", "2c", 0.25, 0.25, 0.3528], ["Ti", "2a", 0.75, 0.25, 0], ["Ga", "2c", 0.25, 0.25, 0.7364]], "relaxed_in": "r²SCAN", "starting_structure": "a calculated one from the Alexandria database"}, "ground_state": {"method": "r²SCAN", "program": "our DFT code", "energy_above_hull_meV_per_atom": 0, "magnetic_order": "ferromagnetic", "kind_of_order_is_decided_in_this_method": false}, "notes_on_the_results": {"notes": ["The remaining notes are on the crystal's structure and ground state.", "The magnetic order is undecided, since the lowest states are too close to rank with confidence."]}, "run_times": {"this_property": ["Our DFT code, r²SCAN single point with Bader charges (6 atoms, 1,024 k-points, spin-polarised): 62 s on 4 vCPUs (AMD EPYC)."]}}